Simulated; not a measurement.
{"formula": "V3B2", "space_group": "P4/mbm", "property": "shifts of the vibrations at Γ with pressure", "method": {"name": "harmonic modes at Γ, from force constants by perturbation theory in r²SCAN, in cells with 2% less and more volume, with the shape and atoms relaxed", "program": "The DFT code, with our own scripts for the modes and their slopes", "known_error": "In our only test on a metal, Sb, the slope was nearly twice the measured one, while in 14 insulators without moments, half of 62 measured slopes, all under 10 cm⁻¹ per GPa, were met within 0.4."}, "notes": ["A Grüneisen parameter is −d ln ν/d ln V, and a slope is that times the frequency over the bulk modulus, both at zero pressure and 0 K.", "In our tests, two codes' Grüneisen parameters differed by up to 0.15 for lines above 170 cm⁻¹, and mostly by up to 0.4 for those from 90 to 150, and none under 90 was compared.", "The k-points can move a metal's low modes far: in our tests a denser mesh raised one by half in one metal, and made a large imaginary one real in another."], "caution": "Some of these results are doubtful; see the notes after them.", "structure": {"cell": {"a": 5.701, "c": 3.007}, "sites": [["V", "2a", 0, 0, 0], ["V", "4h", 0.1783, 0.6783, 0.5], ["B", "4g", 0.3892, 0.8892, 0]], "relaxed_in": "r²SCAN", "starting_structure": "a measured one from the Crystallography Open Database"}, "values": {"highest_mode_slope_cm-1_per_GPa": 3.9, "highest_mode_gruneisen_parameter": 1.36, "least_gruneisen_parameter_of_modes_from_50_cm-1": 0.97, "modes": [{"frequency_cm-1": 239, "symmetry": "A1u", "allowed_in": "neither Raman nor infrared", "gruneisen_parameter": 0.97, "slope_cm-1_per_GPa": 0.9, "kinetic_energy_and_motion": "V 100%"}, {"frequency_cm-1": 244, "symmetry": "B1g", "allowed_in": "Raman", "gruneisen_parameter": 1.07, "slope_cm-1_per_GPa": 1.0, "kinetic_energy_and_motion": "V 98%"}, {"frequency_cm-1": 286, "symmetry": "A1g", "allowed_in": "Raman", "gruneisen_parameter": 1.42, "slope_cm-1_per_GPa": 1.5, "kinetic_energy_and_motion": "V 98%"}, {"frequency_cm-1": 286, "symmetry": "Eg", "allowed_in": "Raman", "gruneisen_parameter": 1.55, "slope_cm-1_per_GPa": 1.6, "kinetic_energy_and_motion": "V 98%"}, {"frequency_cm-1": 356, "symmetry": "B2g", "allowed_in": "Raman", "gruneisen_parameter": 1.46, "slope_cm-1_per_GPa": 1.9, "kinetic_energy_and_motion": "V 100%"}, {"frequency_cm-1": 552, "symmetry": "Eg", "allowed_in": "Raman", "gruneisen_parameter": 1.38, "slope_cm-1_per_GPa": 2.8, "kinetic_energy_and_motion": "B 98%; turns B₂ groups"}, {"frequency_cm-1": 612, "symmetry": "Eu", "allowed_in": "infrared", "gruneisen_parameter": 1.48, "slope_cm-1_per_GPa": 3.4, "kinetic_energy_and_motion": "B 88%; shifts B₂ groups"}, {"frequency_cm-1": 614, "symmetry": "B1g", "allowed_in": "Raman", "gruneisen_parameter": 1.37, "slope_cm-1_per_GPa": 3.1, "kinetic_energy_and_motion": "B 98%; turns B₂ groups"}, {"frequency_cm-1": 736, "symmetry": "A1g", "allowed_in": "Raman", "gruneisen_parameter": 1.45, "slope_cm-1_per_GPa": 4.0, "kinetic_energy_and_motion": "B 98%; stretches B–B"}, {"frequency_cm-1": 773, "symmetry": "B2g", "allowed_in": "Raman", "gruneisen_parameter": 1.36, "slope_cm-1_per_GPa": 3.9, "kinetic_energy_and_motion": "B 100%; stretches B–B"}], "other_modes_as_cm-1_and_gruneisen_parameter": [[302, 1.22], [302, 1.16], [302, 1.66], [320, 1.33], [334, 1.11], [359, 1.61], [552, 1.47], [558, 1.6], [570, 1.49], [615, 1.37]], "bulk_modulus_GPa": 269, "percent_change_of_axes_for_1_percent_of_volume": {"a": 0.32, "c": 0.37}}, "ground_state": {"method": "r²SCAN", "program": "dft", "energy_above_hull_meV_per_atom": 0, "magnetic_order": "none"}, "notes_on_the_results": {"notes": ["If it's really a metal, free electrons largely hide the infrared lines.", "A separate calculation of its harmonic spectrum, by frozen waves, found no imaginary mode at its own wavevectors."]}, "run_times": {"this_property": ["r²SCAN relaxation in a fixed cell, 5 runs (10 atoms, 882 k-points): from 7 s (1 step) to 15 s (3 steps) on 16 vCPUs, summing to 59 s.", "r²SCAN DFPT Γ-point phonons with their ground state, 3 runs (10 atoms, 882 k-points): 3.3 to 8.0 min each on 16 vCPUs, summing to 18 min.", "Together these used 5.0 vCPU-hours."]}}